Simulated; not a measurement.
{"formula": "KMnF3", "space_group": "I4/mcm", "property": "Bader charges", "method": {"name": "r²SCAN+U (U = 1.7 eV on Mn), with Bader's analysis of the density", "program": "our DFT code", "known_error": "In our tests on over 100 crystals, our DFT code's and VASP's mean charges of an element differed by 0.01 e in the median, and by about 0.3 e at most, in perchlorates, where our DFT code's match a calculation with all the electrons."}, "notes": ["A Bader charge is not an oxidation state: in a salt it's usually smaller, and in an alloy it also counts how the atoms share the space.", "Our own script averages the atoms' charges, and gives any maximum of the density on a bond between two like atoms of a non-metal or metalloid to those atoms.", "The remaining notes are on the crystal's structure and ground state.", "In our tests on five chlorides and bromides, the gap in r²SCAN with a U was up to 1.5 eV too narrow. We have tested no fluoride, whose gap may be several eV too narrow.", "r²SCAN+U can choose the wrong magnetic order, or give one to a crystal that really has none."], "values": {"mean_charges_e": {"K": 0.9, "Mn": 1.64, "F": -0.85}, "mean_basin_volumes_Å3": {"K": 18.7, "Mn": 9.6, "F": 14.9}}, "structure": {"cell": {"a": 5.883, "c": 8.43}, "sites": [["K", "4b", 0, 0.5, 0.25], ["Mn", "4c", 0, 0, 0], ["F", "4a", 0, 0, 0.25], ["F", "8h", 0.2143, 0.7143, 0]], "relaxed_in": "r²SCAN+U (U = 1.7 eV on Mn)", "starting_structure": "a calculated one from the Materials Project"}, "ground_state": {"method": "r²SCAN+U", "program": "our DFT code", "energy_above_hull_meV_per_atom": 0, "magnetic_order": "antiferromagnetic"}, "notes_on_the_results": {"notes": ["The remaining notes are on the crystal's structure and ground state.", "The crystal's relaxation began in space group P4/mbm with 20 atoms in the primitive cell, and ended within 0.03 Å of the higher symmetry of space group I4/mcm."]}, "run_times": {"this_property": ["Our DFT code, r²SCAN+U single point with Bader charges (20 atoms, 150 k-points, spin-polarised): 27 s on 16 vCPUs (AMD EPYC)."]}}